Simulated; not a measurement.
{"formula": "C10H20MgO12", "space_group": "P-1", "property": "effective masses", "method": {"name": "r²SCAN+rVV10 without spin–orbit coupling or phonons, as the bare bands' conductivity masses, averaged over each edge's carriers at 300 K", "program": "The DFT code and BoltzTraP2 26.3.1"}, "notes": ["A carrier's mass is the harmonic mean over directions.", "The distance to the next band is the least at one k-point, among the states within 0.1 eV of the edge.", "Values are capped at 50 mₑ. A heavier mass is only rough, and the interpolation's noise can make it far too light.", "Coordinates of k are in the reciprocal axes of the conventional cell.", "The remaining notes are on the crystal's structure and ground state.", "In a crystal of molecules, the gap in r²SCAN+rVV10 was typically 35 to 45% narrower than by G₀W₀ in our tests."], "caution": "Some of these results are doubtful; see the notes after them.", "structure": {"cell": {"a": 5.301, "b": 6.391, "c": 11.321, "alpha": 101.9, "beta": 93.22, "gamma": 107.42}, "sites": [["Mg", "1a", 0, 0, 0], ["H", "2i", 0.0195, 0.1344, 0.7991], ["H", "2i", 0.1236, 0.7191, 0.7137], ["H", "2i", 0.1795, 0.1878, 0.4245], ["H", "2i", 0.2188, 0.6983, 0.0427], ["H", "2i", 0.3194, 0.2544, 0.8608], ["H", "2i", 0.2921, 0.0717, 0.5935], ["H", "2i", 0.3551, 0.777, 0.9331], ["H", "2i", 0.34, 0.1439, 0.2], ["H", "2i", 0.3388, 0.3675, 0.1595], ["H", "2i", 0.4383, 0.7371, 0.4543], ["C", "2i", 0.0694, 0.6238, 0.6198], ["C", "2i", 0.1014, 0.3238, 0.4587], ["C", "2i", 0.1716, 0.4486, 0.5789], ["C", "2i", 0.3663, 0.7736, 0.2735], ["C", "2i", 0.4488, 0.2358, 0.6225], ["O", "2i", 0.1576, 0.133, 0.8616], ["O", "2i", 0.1929, 0.7611, 0.9722], ["O", "2i", 0.2633, 0.9286, 0.2941], ["O", "2i", 0.3285, 0.2075, 0.1292], ["O", "2i", 0.3398, 0.4114, 0.6622], ["O", "2i", 0.3305, 0.6321, 0.1729]], "relaxed_in": "r²SCAN+rVV10", "starting_structure": "a measured one from the Crystallography Open Database"}, "values": {"electron_mass_mₑ": 2.3, "electron_masses_by_direction_mₑ": {"at 9° from [1−10]": 1.1, "at 20° from [110]": 2.7, "normal to the ab plane": "over 50"}, "electron_density_of_states_mass_mₑ": 3.4, "effective_density_of_conduction_states_at_300_K_per_cm3": 1.6e+20, "conduction_bottom_at": "zone-boundary point k = (0.5, −0.5, 0.5)", "distance_to_the_next_conduction_band_eV": 0.74, "hole_mass_mₑ": 6.2, "hole_masses_by_direction_mₑ": {"at 10° from a": 2.9, "at 17° from the normal to the ac plane": 7.3, "normal to the ab plane": "over 50"}, "hole_density_of_states_mass_mₑ": 5.9, "effective_density_of_valence_states_at_300_K_per_cm3": 3.6e+20, "valence_top_at": "zone-boundary point k = (0.5, −0.5, 0.5)", "distance_to_the_next_valence_band_eV": 1.39}, "ground_state": {"method": "r²SCAN+rVV10", "program": "dft", "energy_above_hull_meV_per_atom": 123, "magnetic_order": "none"}, "notes_on_the_results": {"notes": ["Electrons, whose edge lies at the zone-boundary point k = (0.5, −0.5, 0.5): 1.08 mₑ at 9° from [1−10], 2.72 at 20° from [110] and 820 normal to the ab plane, with a harmonic mean of 2.32. Their density-of-states mass, with all bands and valleys, is 3.38 mₑ. At the edge's own wavevector, the next band lies 1.03 eV higher. Among the states within 0.1 eV of the edge, that vertical distance falls to about 0.74 eV.", "Holes, whose edge lies at the zone-boundary point k = (0.5, −0.5, 0.5): 2.86 mₑ at 10° from a, 7.35 at 17° from the normal to the ac plane and 8300 normal to the ab plane, with a harmonic mean of 6.17. Their density-of-states mass, with all bands and valleys, is 5.91 mₑ. At the edge's own wavevector, the next band lies 1.50 eV lower. Among the states within 0.1 eV of the edge, that vertical distance falls to about 1.39 eV.", "The remaining notes are on the crystal's structure and ground state.", "Its volume ends 7% smaller than in the measured structure from which it began. The calculation leaves out thermal and zero-point expansion."], "on_the_method": {"known_error": "We have no test on crystals of molecules or on bands as narrow as its holes', whose masses depend strongly on the functional, and whose real carriers often hop as small polarons."}}, "run_times": {"this_property": ["r²SCAN+rVV10 single point with band energies, 5 runs (43 atoms, 30 k-points): from 13 s (bands at 86 k-points) to 34 s (bands at 267 k-points) on 16 vCPUs (AMD EPYC), summing to 2.0 min.", "BoltzTraP2, band interpolation and Boltzmann transport (43 atoms, 2 bands, 601 irreducible k-points): 5 s on 4 vCPUs (Intel Xeon).", "Together these used 32 vCPU-minutes."]}}